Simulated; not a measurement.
{"formula": "TiCo3Al2", "space_group": "Cmmm", "property": "magnetic moments under pressure", "method": {"name": "r²SCAN, from cells of slightly less and more volume with the shape and atoms relaxed, at 0 K", "program": "dft", "known_error": "In our tests of r²SCAN on three strongly magnetic metals, the net moment's fall with pressure was within 12% of the measured one in two of them, but three times too small in YFe₂, and in 29 crystals whose d ln m/d ln V was 1 or more, another meta-GGA found no magnetic order in half, and typically differed by a factor of two in the rest."}, "notes": ["The remaining notes are on the crystal's structure and ground state.", "r²SCAN puts the magnetic metals Cr, Fe and Co too low in energy beside many of their compounds, so one that has been made can seem unstable, most of all where that element is among its competing phases.", "r²SCAN can give a metal moments that are too large, or that the real one lacks, and can choose the wrong order."], "values": {"log_moment_slope_with_log_volume": 2.31, "hydrostatic_bulk_modulus_GPa": 172}, "structure": {"cell": {"a": 4.127, "b": 12.394, "c": 5.651}, "sites": [["Ti", "4i", 0, 0.1622, 0], ["Co", "4k", 0, 0, 0.2543], ["Co", "8n", 0, 0.3325, 0.2497], ["Al", "2b", 0.5, 0, 0], ["Al", "2c", 0.5, 0, 0.5], ["Al", "4j", 0, 0.1674, 0.5]], "relaxed_in": "r²SCAN", "starting_structure": "a calculated one from the Alexandria database"}, "ground_state": {"method": "r²SCAN", "program": "dft", "energy_above_hull_meV_per_atom": 45, "magnetic_order": "antiferromagnetic"}, "notes_on_the_results": {"notes": ["With 2% less and more volume (steps of 0.02 in ln V), and the shape and atoms relaxed, in the same magnetic order, the pressure changes by +3.61 and −3.29 GPa, which is a bulk modulus of 172 GPa. Each 1% of volume changes a by 0.34%, b by 0.34% and c by 0.32%.", "The integral of the spin density's size, which is 0.55 μB per atom, changes by −4.56% when squeezed and by +4.67% when stretched, so d ln m/d ln V is 2.31."]}, "run_times": {"this_property": ["r²SCAN relaxation in a fixed cell, 6 runs (12 atoms, 576 k-points, spin-polarised): from 33 s to 83 s (both of those: 3 steps) on 16 vCPUs, summing to 5.5 min."]}}